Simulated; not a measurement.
{"formula": "CsBiS2", "space_group": "P2_1/c", "property": "dielectric response", "method": {"name": "r²SCAN perturbation theory for the field, and r²SCAN+rVV10 finite displacements for the vibrations, at 0 K", "program": "dft", "known_error": "In our tests of r²SCAN on salts of Pb or Bi, without spin–orbit coupling, the static permittivity was typically 17% from the measured one and up to 68% (12 crystals), and no electronic permittivity under 10 was compared with a measurement."}, "notes": ["The indices and the reflectance, at normal incidence, hold well below the gap and above the vibrations, and the polarisability is by Clausius and Mossotti's relation. A single permittivity is a mean over directions, and the single index and the reflectance follow from the mean electronic permittivity. The principal indices are listed lowest first, and the birefringence is their spread.", "Tensors have x along a and y in the plane of a and b, and a Born tensor is that of the atom at its site's listed position, with a row for each direction of the field. An element's sites are numbered in the structure's order.", "The listed frequencies are harmonic, at Γ and transverse, with each degenerate set given once. Stability away from Γ wasn't calculated.", "The remaining notes are on the crystal's structure and ground state.", "Without spin–orbit coupling, the gap in r²SCAN+rVV10 of a compound of Pb, Bi or Po can be far wider than the real one, as it is in PbTe and Bi₂Te₃.", "With spin–orbit coupling a gap in r²SCAN+rVV10 is usually too narrow, so it needn't be nearer the real one than the gap without."], "structure": {"cell": {"a": 7.756, "b": 9.572, "c": 7.315, "beta": 101.67}, "sites": [["Cs", "4e", 0.1327, 0.0668, 0.285], ["Bi", "4e", 0.4174, 0.6657, 0.3543], ["S", "4e", 0.1903, 0.7477, 0.5376], ["S", "4e", 0.3228, 0.0888, 0.8024]], "relaxed_in": "r²SCAN+rVV10", "starting_structure": "a calculated one from the Materials Project"}, "values": {"static_permittivity": 15.8, "electronic_permittivity": 5.37, "ionic_permittivity": 10.4, "refractive_index": 2.32, "principal_refractive_indices": [2.065, 2.401, 2.464], "birefringence": 0.4, "reflectance_below_the_gap": 0.158, "electronic_polarisability_Å3_per_formula_unit": 18.8, "static_permittivity_tensor": [[9.84, 0, 1.04], [0, 17.6, 0], [1.04, 0, 20.0]], "electronic_permittivity_tensor": [[4.26, 0, 0.05], [0, 5.77, 0], [0.05, 0, 6.07]], "born_charges_e": [{"site": "Cs", "mean": 1.4, "tensor": [[1.5, -0.28, 0.07], [-0.07, 1.41, -0.02], [0.1, -0.03, 1.29]]}, {"site": "Bi", "mean": 3.21, "tensor": [[1.5, -0.38, 0.18], [-0.73, 3.9, -1.25], [0.29, -1.02, 4.24]]}, {"site": "S1", "mean": -2.24, "tensor": [[-1.7, 0.22, 0.16], [0.24, -1.68, -1.16], [0.14, -1.15, -3.33]]}, {"site": "S2", "mean": -2.37, "tensor": [[-1.29, -0.23, -0.4], [-0.16, -3.62, -0.12], [-0.53, -0.04, -2.2]]}], "infrared_active_frequencies_cm-1": [33, 43, 47, 52, 53, 61, 61, 65, 77, 83, 94, 130, 140, 159, 164, 219, 222, 263, 285, 309, 321], "permittivity_that_each_adds": [0.76, 0.16, 0.24, 0.88, 0.35, 0.29, 0.5, 0.11, 0.52, 1.33, 1.05, 0.97, 0.4, 0.01, 1.47, 0.42, 0.15, 0.61, 0.19, 0.0, 0.03], "other_optical_frequencies_cm-1": [30, 39, 45, 48, 50, 56, 59, 65, 68, 68, 74, 85, 93, 96, 121, 142, 157, 164, 225, 231, 258, 277, 300, 317], "highest_polar_longitudinal_frequency_cm-1": 326}, "ground_state": {"method": "r²SCAN+rVV10", "program": "dft", "energy_above_hull_meV_per_atom": 30, "magnetic_order": "none"}, "notes_on_the_results": {"notes": ["Of the 10.4 that the ions add to the mean permittivity, 1.47 comes from the vibration at 164 cm⁻¹ (kinetic energy 81% S and 19% Bi), 1.33 from that at 83 cm⁻¹ (55% S, 27% Bi and 18% Cs) and 1.05 from that at 94 cm⁻¹ (66% S, 17% Cs and 17% Bi). The lowest vibration that adds 0.1 or more is at 33 cm⁻¹ (46% Bi, 28% Cs and 26% S), and adds 0.76. The polar vibrations' mean frequency, weighted by what each adds and taken over inverse squares, is 70 cm⁻¹.", "The lowest optical vibration's kinetic energy is 61% Bi, 27% Cs and 13% S, and the highest one's 90% S and 10% Bi.", "The structure's symmetry forbids piezoelectricity.", "The remaining notes are on the crystal's structure and ground state.", "The crystal lies 30 meV per atom above another structure of this formula, one built by analogy with a form of RbBiS₂, in space group R-3m."]}, "run_times": {"this_property": ["r²SCAN+rVV10 finite-difference Γ-point phonons with their ground state (16 atoms, 36 k-points): 2.9 min on 16 vCPUs (Intel Xeon).", "r²SCAN DFPT permittivity and Born charges with their ground state (16 atoms, 36 k-points, further k-points of its own for the field's response): 40 s on 16 vCPUs (AMD EPYC).", "Together these used 57 vCPU-minutes."]}}